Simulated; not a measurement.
{"material": "amorphous Ti₀.₈Zr₀.₂O₂ on Ge", "family": "amorphous insulators on silicon, germanium and other cubic channels", "design": {"channel": "Ge", "host": "Ti", "guest": "Zr", "share": 0.2, "nitrogen": 0}, "what": "one periodic stack of amorphous Ti₀.₈Zr₀.₂O₂ and Ge(001), with two interfaces", "formula": "Ti32Zr8Ge88O96", "method": "A stack is periodic, with two abrupt interfaces on Ge(001), and has no native oxide, interlayer, hydrogen or fixed charge. The insulator has just enough extra anions to take the electrons of the faces' cut bonds. The insulator was melted and quenched between the faces by the learned potential PET-MAD, with every mass set to 25 u, under restraints that keep the channel whole, its back bonds free of anions, the anions apart and the film unpolarised. Then r²SCAN relaxed it for up to about eight steps at one k-point, with the channel's inner planes held, and lined up the two sides by the potentials at their atoms. The insulator's edges are medians over 6 cells of the glass alone, which PET-MAD quenched and r²SCAN relaxed. They are from PBE0 with 1/ε∞ of exact exchange, in one snapshot of PET-MAD's zero-point and 300 K vibrations. The channel's edges are HSE06's at r²SCAN's lattice, with the valence edge raised as spin–orbit coupling raises r²SCAN's. The code is our DFT code, but for the channel's lattice and spin–orbit shift and the glass's ε∞, which are VASP's.", "check_against_measurements": {"summary": "This method failed its check, against internal photoemission from one group on 12 channels and photoemission from seven groups on silicon. Between channels, a change in the insulator's conduction edge over the channel's valence edge was 0.68 eV off (root mean square), where 0.5 was allowed and predicting no change gives 0.70. A change of insulator was 0.69 eV off for electrons, against 0.64, and 0.87 for holes, against 0.92. Without silica, both were about twice as far off as predicting no change. Against internal photoemission, the conduction edges of insulators other than silica lay 0.5 eV too low on silicon, on average, and 0.5 eV too high on germanium. Barriers for holes were 0.7 eV too high on average, and Al₂O₃'s and HfO₂'s on silicon 0.9 to 2.3 eV too high. Nine of the alloy channels weren't compared, SiGe among them. The channel's gap, which the barrier for electrons subtracts, is unchecked, as are the density, the permittivity and the bonds.", "properties": {}}, "caveats": ["The potential feels no long-range field, and it sets where the ions near the interface end up, and so the interface's dipole. Melting eight pairs again in r²SCAN moved their mean barriers by up to 0.7 eV, and the standard errors leave that out.", "A stack has a gap if r²SCAN gives it over 0.3 eV at its one k-point. The others are averaged in, and the mean is unsound if they are the majority.", "By our own rule, a cell is partly crystallised if its cations' strongest Bragg peak is over half a perfect crystal's. Glassy ones have 0.15 to 0.4 of it, and some lie between.", "The hybrid's gaps of these glasses can miss those of real films by about 2 eV either way. Silica's is 9.9 eV against a measured 8.9 (Afanas'ev and Stesmans, 2000)."], "this_stack": {"electron_barrier_ev": 1.326, "hole_barrier_ev": 2.835, "r2scan_gap_at_one_k_point_ev": 0.966}, "mean_of_all_stacks": {"electron_barrier_ev": 1.219, "hole_barrier_ev": 2.943, "percent_with_a_gap": 90.0}, "partly_crystallised": false, "strongest_bragg_peak_of_the_cations": 0.246, "mean_atom_of_the_channel_faces": {"bonds_to_insulator_anions": 2.0, "bonds_to_insulator_cations": 0.0, "bonds_along_the_face": 0.0, "share_with_under_four_bonds": 0.0}, "largest_force_left_ev_angstrom": 0.096, "quench_ps": 14.1, "structure_from_learned_potential": {"lattice_angstrom": [[11.361, 0.0, 0.0], [0.0, 11.361, 0.0], [0.0, 0.0, 30.927]], "sites_fractional": [["Ge", 0.99, 0.9944, 0.4639], ["Ge", 0.2858, 0.2803, 0.4541], ["Ge", 0.015, 0.504, 0.4518], ["Ge", 0.2222, 0.712, 0.4608], ["Ge", 0.5222, 0.0195, 0.4614], ["Ge", 0.722, 0.2377, 0.454], ["Ge", 0.4916, 0.4997, 0.4611], ["Ge", 0.7935, 0.7736, 0.4635], ["Ge", 0.1347, 0.3749, 0.4087], ["Ge", 0.3835, 0.1232, 0.4133], ["Ge", 0.1239, 0.8728, 0.4183], ["Ge", 0.3731, 0.6253, 0.4132], ["Ge", 0.6176, 0.3816, 0.4114], ["Ge", 0.8755, 0.1254, 0.4151], ["Ge", 0.6338, 0.8719, 0.4185], ["Ge", 0.8797, 0.6301, 0.4121], ["Ge", 0.001, 0.2478, 0.3683], ["Ge", 0.2488, 0.9986, 0.3706], ["Ge", 0.0047, 0.7539, 0.3675], ["Ge", 0.2549, 0.5032, 0.3652], ["Ge", 0.4996, 0.2514, 0.3661], ["Ge", 0.7504, 0.9995, 0.3691], ["Ge", 0.5034, 0.7524, 0.3702], ["Ge", 0.7501, 0.5039, 0.3682], ["Ge", 0.125, 0.125, 0.3214], ["Ge", 0.375, 0.375, 0.3214], ["Ge", 0.125, 0.625, 0.3214], ["Ge", 0.375, 0.875, 0.3214], ["Ge", 0.625, 0.125, 0.3214], ["Ge", 0.875, 0.375, 0.3214], ["Ge", 0.625, 0.625, 0.3214], ["Ge", 0.875, 0.875, 0.3214], ["Ge", 0.0, 0.0, 0.2755], ["Ge", 0.25, 0.25, 0.2755], ["Ge", 0.0, 0.5, 0.2755], ["Ge", 0.25, 0.75, 0.2755], ["Ge", 0.5, 0.0, 0.2755], ["Ge", 0.75, 0.25, 0.2755], ["Ge", 0.5, 0.5, 0.2755], ["Ge", 0.75, 0.75, 0.2755], ["Ge", 0.125, 0.375, 0.2296], ["Ge", 0.375, 0.125, 0.2296], ["Ge", 0.125, 0.875, 0.2296], ["Ge", 0.375, 0.625, 0.2296], ["Ge", 0.625, 0.375, 0.2296], ["Ge", 0.875, 0.125, 0.2296], ["Ge", 0.625, 0.875, 0.2296], ["Ge", 0.875, 0.625, 0.2296], ["Ge", 0.0, 0.25, 0.1837], ["Ge", 0.25, 0.0, 0.1837], ["Ge", 0.0, 0.75, 0.1837], ["Ge", 0.25, 0.5, 0.1837], ["Ge", 0.5, 0.25, 0.1837], ["Ge", 0.75, 0.0, 0.1837], ["Ge", 0.5, 0.75, 0.1837], ["Ge", 0.75, 0.5, 0.1837], ["Ge", 0.125, 0.125, 0.1378], ["Ge", 0.375, 0.375, 0.1378], ["Ge", 0.125, 0.625, 0.1378], ["Ge", 0.375, 0.875, 0.1378], ["Ge", 0.625, 0.125, 0.1378], ["Ge", 0.875, 0.375, 0.1378], ["Ge", 0.625, 0.625, 0.1378], ["Ge", 0.875, 0.875, 0.1378], ["Ge", 0.0003, 0.9999, 0.0897], ["Ge", 0.2506, 0.2501, 0.0888], ["Ge", 0.0028, 0.4968, 0.0892], ["Ge", 0.2521, 0.7511, 0.0914], ["Ge", 0.4979, 0.0004, 0.0917], ["Ge", 0.7478, 0.2523, 0.0929], ["Ge", 0.5005, 0.4998, 0.0896], ["Ge", 0.7511, 0.7506, 0.0901], ["Ge", 0.1309, 0.3739, 0.0399], ["Ge", 0.3759, 0.1226, 0.0435], ["Ge", 0.1258, 0.8711, 0.0442], ["Ge", 0.3825, 0.6331, 0.0444], ["Ge", 0.6225, 0.3684, 0.0445], ["Ge", 0.8734, 0.1328, 0.0472], ["Ge", 0.6234, 0.8778, 0.0465], ["Ge", 0.8755, 0.6244, 0.0438], ["Ge", 0.9733, 0.2709, 0.9974], ["Ge", 0.2683, 0.9782, 0.9983], ["Ge", 0.0282, 0.7207, 0.9984], ["Ge", 0.247, 0.5247, 0.9984], ["Ge", 0.5216, 0.2223, 0.9962], ["Ge", 0.7318, 0.022, 0.0044], ["Ge", 0.4907, 0.7748, 0.9957], ["Ge", 0.7615, 0.4816, 0.0004], ["O", 0.0204, 0.1867, 0.638], ["Ti", 0.5627, 0.535, 0.6381], ["O", 0.6654, 0.857, 0.5485], ["Ti", 0.7417, 0.0515, 0.8439], ["O", 0.8317, 0.9475, 0.8147], ["O", 0.2144, 0.7252, 0.596], ["O", 0.111, 0.609, 0.4752], ["Ti", 0.5112, 0.93, 0.5647], ["Ti", 0.5886, 0.9967, 0.7537], ["Ti", 0.8823, 0.1608, 0.6068], ["O", 0.2572, 0.5234, 0.731], ["O", 0.1935, 0.906, 0.8281], ["O", 0.3937, 0.1928, 0.7219], ["Ti", 0.5988, 0.2481, 0.5981], ["O", 0.7764, 0.8736, 0.6251], ["Ti", 0.8971, 0.2204, 0.8948], ["Ti", 0.119, 0.2065, 0.682], ["Zr", 0.8982, 0.8935, 0.9142], ["O", 0.4811, 0.668, 0.7245], ["O", 0.8749, 0.4735, 0.5702], ["O", 0.6328, 0.3557, 0.8262], ["Ti", 0.0329, 0.93, 0.8233], ["O", 0.643, 0.1129, 0.7919], ["O", 0.7743, 0.7197, 0.7966], ["Ti", 0.3757, 0.3821, 0.9159], ["Ti", 0.8727, 0.3483, 0.5352], ["O", 0.9785, 0.2062, 0.9459], ["O", 0.8429, 0.3961, 0.6608], ["O", 0.5889, 0.4098, 0.6066], ["O", 0.4534, 0.369, 0.7643], ["Zr", 0.162, 0.8363, 0.7258], ["O", 0.6536, 0.6397, 0.5972], ["O", 0.7405, 0.9945, 0.7227], ["O", 0.4748, 0.7577, 0.558], ["Ti", 0.1888, 0.2756, 0.8577], ["O", 0.0204, 0.2689, 0.861], ["O", 0.3796, 0.8788, 0.9823], ["O", 0.5489, 0.578, 0.5048], ["O", 0.974, 0.5069, 0.7222], ["O", 0.6054, 0.0021, 0.8699], ["O", 0.6856, 0.5368, 0.7575], ["O", 0.5926, 0.8187, 0.6617], ["Zr", 0.5969, 0.6729, 0.7788], ["Ti", 0.4073, 0.5125, 0.7391], ["O", 0.7766, 0.323, 0.9032], ["O", 0.7664, 0.5579, 0.8657], ["Zr", 0.8034, 0.4447, 0.7228], ["Ti", 0.4495, 0.7622, 0.676], ["O", 0.7464, 0.3237, 0.4996], ["Ti", 0.5151, 0.2909, 0.7071], ["O", 0.2057, 0.0075, 0.7383], ["O", 0.6674, 0.3005, 0.7314], ["O", 0.8102, 0.9412, 0.9667], ["O", 0.1372, 0.6215, 0.9785], ["O", 0.5404, 0.7587, 0.9423], ["Ti", 0.1304, 0.1681, 0.5482], ["O", 0.3656, 0.9043, 0.877], ["O", 0.1466, 0.3022, 0.7976], ["O", 0.7416, 0.8092, 0.8871], ["O", 0.2205, 0.2803, 0.5813], ["O", 0.5674, 0.2184, 0.6555], ["Zr", 0.6623, 0.0056, 0.656], ["Ti", 0.2395, 0.9711, 0.6261], ["Ti", 0.718, 0.266, 0.7905], ["O", 0.3317, 0.8718, 0.6873], ["O", 0.8839, 0.8901, 0.4888], ["O", 0.3865, 0.3874, 0.4808], ["O", 0.4583, 0.5625, 0.7987], ["O", 0.0704, 0.5331, 0.6351], ["O", 0.7949, 0.1125, 0.6506], ["O", 0.4592, 0.2754, 0.9477], ["O", 0.9678, 0.8022, 0.5772], ["O", 0.6836, 0.5722, 0.6738], ["O", 0.1569, 0.3574, 0.6827], ["O", 0.4983, 0.7763, 0.8289], ["Ti", 0.2186, 0.9885, 0.8881], ["O", 0.1161, 0.8877, 0.6557], ["O", 0.1689, 0.0407, 0.5805], ["Ti", 0.6241, 0.6889, 0.5431], ["O", 0.2223, 0.017, 0.9461], ["O", 0.8837, 0.6558, 0.6327], ["O", 0.2543, 0.097, 0.6635], ["O", 0.2223, 0.3322, 0.9121], ["O", 0.4309, 0.646, 0.6361], ["Ti", 0.346, 0.0413, 0.7163], ["O", 0.8839, 0.3946, 0.985], ["Zr", 0.0644, 0.7301, 0.6275], ["O", 0.4682, 0.2605, 0.5627], ["Zr", 0.8237, 0.8616, 0.7547], ["O", 0.5221, 0.0168, 0.7004], ["O", 0.4763, 0.4412, 0.6862], ["O", 0.348, 0.353, 0.8488], ["Zr", 0.5373, 0.8513, 0.8872], ["O", 0.8348, 0.064, 0.8938], ["O", 0.9823, 0.2388, 0.5555], ["Ti", 0.0093, 0.2333, 0.7876], ["O", 0.2436, 0.2408, 0.5069], ["O", 0.0272, 0.0765, 0.8055], ["O", 0.8189, 0.1956, 0.8308], ["O", 0.3835, 0.9317, 0.6028], ["O", 0.9804, 0.7754, 0.9491], ["O", 0.517, 0.4568, 0.8853], ["Ti", 0.8368, 0.8827, 0.5682], ["O", 0.2414, 0.1268, 0.863], ["Ti", 0.3336, 0.6676, 0.5637], ["Ti", 0.6838, 0.4517, 0.8968], ["O", 0.2831, 0.7755, 0.7697], ["O", 0.3411, 0.4988, 0.9538], ["O", 0.4233, 0.9748, 0.7743], ["O", 0.6914, 0.5144, 0.951], ["O", 0.0296, 0.1955, 0.7305], ["O", 0.5935, 0.0485, 0.5962], ["O", 0.6267, 0.8445, 0.7614], ["O", 0.4629, 0.983, 0.5122], ["O", 0.2871, 0.7253, 0.5112], ["O", 0.1213, 0.686, 0.6921], ["Ti", 0.7438, 0.7236, 0.6542], ["O", 0.6297, 0.1193, 0.9774], ["O", 0.8135, 0.7544, 0.7043], ["O", 0.8794, 0.0318, 0.5711], ["O", 0.6291, 0.1261, 0.4753], ["O", 0.9652, 0.4088, 0.4916], ["O", 0.0749, 0.0769, 0.4991], ["Ti", 0.8195, 0.7062, 0.8523], ["O", 0.7607, 0.254, 0.581], ["O", 0.9583, 0.7811, 0.8563], ["O", 0.864, 0.3345, 0.7712], ["O", 0.0501, 0.9688, 0.8857], ["O", 0.0082, 0.8555, 0.7632], ["Ti", 0.3531, 0.8634, 0.8102], ["Ti", 0.1148, 0.5123, 0.6972], ["Ti", 0.3353, 0.3434, 0.5498], ["O", 0.3364, 0.5062, 0.5605], ["Ti", 0.4775, 0.4146, 0.8236], ["Ti", 0.9135, 0.4983, 0.6257], ["O", 0.7636, 0.6889, 0.5093]]}, "structure_after_r2scan": {"lattice_angstrom": [[11.361, 0.0, 0.0], [0.0, 11.361, 0.0], [0.0, 0.0, 30.927]], "sites_fractional": [["Ge", 0.9841, 0.9903, 0.4629], ["Ge", 0.2826, 0.2781, 0.4531], ["Ge", 0.0186, 0.5059, 0.4525], ["Ge", 0.2209, 0.7134, 0.459], ["Ge", 0.5233, 0.0212, 0.4614], ["Ge", 0.7206, 0.2344, 0.4534], ["Ge", 0.4875, 0.4956, 0.4612], ["Ge", 0.7904, 0.7724, 0.4634], ["Ge", 0.1329, 0.3748, 0.4087], ["Ge", 0.3824, 0.1225, 0.4136], ["Ge", 0.1213, 0.8728, 0.4181], ["Ge", 0.372, 0.624, 0.4134], ["Ge", 0.6172, 0.3802, 0.412], ["Ge", 0.8733, 0.1236, 0.4149], ["Ge", 0.6317, 0.8717, 0.4192], ["Ge", 0.8786, 0.6277, 0.4133], ["Ge", 0.9995, 0.2466, 0.3676], ["Ge", 0.2478, 0.9978, 0.3697], ["Ge", 0.003, 0.7518, 0.3673], ["Ge", 0.2544, 0.5021, 0.3648], ["Ge", 0.4989, 0.2509, 0.366], ["Ge", 0.7489, 0.9981, 0.3686], ["Ge", 0.5026, 0.7515, 0.3697], ["Ge", 0.7492, 0.5028, 0.3679], ["Ge", 0.125, 0.125, 0.3214], ["Ge", 0.375, 0.375, 0.3214], ["Ge", 0.125, 0.625, 0.3214], ["Ge", 0.375, 0.875, 0.3214], ["Ge", 0.625, 0.125, 0.3214], ["Ge", 0.875, 0.375, 0.3214], ["Ge", 0.625, 0.625, 0.3214], ["Ge", 0.875, 0.875, 0.3214], ["Ge", 0.0, 0.0, 0.2755], ["Ge", 0.25, 0.25, 0.2755], ["Ge", 0.0, 0.5, 0.2755], ["Ge", 0.25, 0.75, 0.2755], ["Ge", 0.5, 0.0, 0.2755], ["Ge", 0.75, 0.25, 0.2755], ["Ge", 0.5, 0.5, 0.2755], ["Ge", 0.75, 0.75, 0.2755], ["Ge", 0.125, 0.375, 0.2296], ["Ge", 0.375, 0.125, 0.2296], ["Ge", 0.125, 0.875, 0.2296], ["Ge", 0.375, 0.625, 0.2296], ["Ge", 0.625, 0.375, 0.2296], ["Ge", 0.875, 0.125, 0.2296], ["Ge", 0.625, 0.875, 0.2296], ["Ge", 0.875, 0.625, 0.2296], ["Ge", 0.0, 0.25, 0.1837], ["Ge", 0.25, 0.0, 0.1837], ["Ge", 0.0, 0.75, 0.1837], ["Ge", 0.25, 0.5, 0.1837], ["Ge", 0.5, 0.25, 0.1837], ["Ge", 0.75, 0.0, 0.1837], ["Ge", 0.5, 0.75, 0.1837], ["Ge", 0.75, 0.5, 0.1837], ["Ge", 0.125, 0.125, 0.1378], ["Ge", 0.375, 0.375, 0.1378], ["Ge", 0.125, 0.625, 0.1378], ["Ge", 0.375, 0.875, 0.1378], ["Ge", 0.625, 0.125, 0.1378], ["Ge", 0.875, 0.375, 0.1378], ["Ge", 0.625, 0.625, 0.1378], ["Ge", 0.875, 0.875, 0.1378], ["Ge", 0.9987, 0.0008, 0.091], ["Ge", 0.2491, 0.2511, 0.0897], ["Ge", 0.0013, 0.4974, 0.0897], ["Ge", 0.2515, 0.7518, 0.0919], ["Ge", 0.496, 0.0007, 0.0923], ["Ge", 0.747, 0.2525, 0.0935], ["Ge", 0.4997, 0.5, 0.0908], ["Ge", 0.7502, 0.7512, 0.0912], ["Ge", 0.1283, 0.3731, 0.0402], ["Ge", 0.3722, 0.1231, 0.0442], ["Ge", 0.1227, 0.8724, 0.0455], ["Ge", 0.381, 0.6316, 0.0454], ["Ge", 0.6199, 0.3685, 0.0454], ["Ge", 0.8712, 0.1313, 0.048], ["Ge", 0.6218, 0.877, 0.0474], ["Ge", 0.8738, 0.6264, 0.0447], ["Ge", 0.9689, 0.2704, 0.9991], ["Ge", 0.2642, 0.978, 0.0002], ["Ge", 0.026, 0.7229, 0.0005], ["Ge", 0.2433, 0.5254, 0.0003], ["Ge", 0.5182, 0.2219, 0.9982], ["Ge", 0.7284, 0.0222, 0.006], ["Ge", 0.4865, 0.7755, 0.9979], ["Ge", 0.7607, 0.4813, 0.0034], ["O", 0.0126, 0.1854, 0.6391], ["Ti", 0.5594, 0.5308, 0.6377], ["O", 0.6599, 0.852, 0.5504], ["Ti", 0.7361, 0.0481, 0.8448], ["O", 0.8301, 0.9461, 0.8159], ["O", 0.2118, 0.7153, 0.5951], ["O", 0.1119, 0.6121, 0.4763], ["Ti", 0.5069, 0.9244, 0.5644], ["Ti", 0.5833, 0.9923, 0.7537], ["Ti", 0.8742, 0.1573, 0.607], ["O", 0.2525, 0.523, 0.7313], ["O", 0.1879, 0.9082, 0.829], ["O", 0.3902, 0.1857, 0.7231], ["Ti", 0.5917, 0.2423, 0.5978], ["O", 0.774, 0.8648, 0.626], ["Ti", 0.8885, 0.2186, 0.8963], ["Ti", 0.1175, 0.2038, 0.6808], ["Zr", 0.8926, 0.8915, 0.9156], ["O", 0.4772, 0.6638, 0.7257], ["O", 0.8653, 0.4707, 0.5714], ["O", 0.6244, 0.3508, 0.8257], ["Ti", 0.0271, 0.9311, 0.8236], ["O", 0.6406, 0.1081, 0.7918], ["O", 0.7679, 0.7175, 0.7988], ["Ti", 0.3702, 0.3821, 0.9176], ["Ti", 0.876, 0.3498, 0.5341], ["O", 0.9692, 0.2042, 0.9478], ["O", 0.8367, 0.3899, 0.6611], ["O", 0.5804, 0.4034, 0.6069], ["O", 0.4428, 0.3645, 0.766], ["Zr", 0.1582, 0.8297, 0.7263], ["O", 0.6498, 0.6342, 0.5982], ["O", 0.7361, 0.9869, 0.723], ["O", 0.4719, 0.7512, 0.5591], ["Ti", 0.1803, 0.2769, 0.8606], ["O", 0.0127, 0.2686, 0.8633], ["O", 0.3745, 0.8776, 0.9854], ["O", 0.5453, 0.57, 0.5064], ["O", 0.9707, 0.4993, 0.7224], ["O", 0.6001, 0.9984, 0.8704], ["O", 0.6834, 0.5339, 0.7586], ["O", 0.5894, 0.8107, 0.6635], ["Zr", 0.592, 0.6688, 0.7796], ["Ti", 0.4024, 0.5074, 0.7395], ["O", 0.7675, 0.3207, 0.9066], ["O", 0.7613, 0.5544, 0.868], ["Zr", 0.7979, 0.4402, 0.7229], ["Ti", 0.4452, 0.7555, 0.6767], ["O", 0.7534, 0.3216, 0.4985], ["Ti", 0.5102, 0.285, 0.7068], ["O", 0.2015, 0.0016, 0.7387], ["O", 0.6608, 0.2981, 0.7319], ["O", 0.8062, 0.9406, 0.9682], ["O", 0.1341, 0.6229, 0.9811], ["O", 0.5345, 0.7603, 0.9442], ["Ti", 0.1242, 0.1658, 0.5464], ["O", 0.3605, 0.9036, 0.8775], ["O", 0.1408, 0.3069, 0.8], ["O", 0.7369, 0.8055, 0.8888], ["O", 0.2151, 0.2778, 0.5803], ["O", 0.5586, 0.2149, 0.6557], ["Zr", 0.6595, 0.9958, 0.6562], ["Ti", 0.2339, 0.968, 0.6245], ["Ti", 0.7122, 0.2614, 0.7912], ["O", 0.3284, 0.8648, 0.6896], ["O", 0.8794, 0.8887, 0.4895], ["O", 0.3824, 0.3834, 0.4808], ["O", 0.4548, 0.5584, 0.7999], ["O", 0.0676, 0.5273, 0.635], ["O", 0.7885, 0.1078, 0.6513], ["O", 0.4522, 0.2755, 0.9502], ["O", 0.9626, 0.7948, 0.5774], ["O", 0.6795, 0.5643, 0.6746], ["O", 0.1573, 0.3543, 0.6823], ["O", 0.4911, 0.7719, 0.8302], ["Ti", 0.2123, 0.987, 0.889], ["O", 0.1145, 0.8813, 0.6545], ["O", 0.1636, 0.0395, 0.5797], ["Ti", 0.6203, 0.6822, 0.5433], ["O", 0.2165, 0.0122, 0.9474], ["O", 0.8819, 0.6489, 0.6351], ["O", 0.2501, 0.0915, 0.6634], ["O", 0.2144, 0.3338, 0.9147], ["O", 0.4268, 0.6381, 0.6378], ["Ti", 0.3405, 0.0349, 0.7158], ["O", 0.883, 0.3962, 0.9873], ["Zr", 0.0622, 0.7235, 0.6267], ["O", 0.4614, 0.2538, 0.5622], ["Zr", 0.8191, 0.8563, 0.756], ["O", 0.5184, 0.0107, 0.7001], ["O", 0.4716, 0.4367, 0.6878], ["O", 0.3409, 0.353, 0.8518], ["Zr", 0.5312, 0.8482, 0.888], ["O", 0.8288, 0.0614, 0.8951], ["O", 0.9767, 0.2363, 0.5569], ["Ti", 0.0084, 0.2343, 0.7869], ["O", 0.2378, 0.2371, 0.5059], ["O", 0.0212, 0.0793, 0.8065], ["O", 0.8067, 0.196, 0.8344], ["O", 0.3775, 0.9241, 0.6032], ["O", 0.9779, 0.7775, 0.9511], ["O", 0.5139, 0.4526, 0.8872], ["Ti", 0.8326, 0.8765, 0.5676], ["O", 0.2335, 0.128, 0.8657], ["Ti", 0.3291, 0.6631, 0.5607], ["Ti", 0.678, 0.4519, 0.9006], ["O", 0.2746, 0.7712, 0.7716], ["O", 0.336, 0.5001, 0.955], ["O", 0.4195, 0.9692, 0.7752], ["O", 0.6873, 0.5151, 0.9544], ["O", 0.0336, 0.1938, 0.7306], ["O", 0.587, 0.041, 0.5975], ["O", 0.6226, 0.8419, 0.764], ["O", 0.4625, 0.9801, 0.5122], ["O", 0.2873, 0.7294, 0.5097], ["O", 0.1138, 0.6816, 0.6923], ["Ti", 0.7416, 0.7159, 0.6552], ["O", 0.6251, 0.1185, 0.9794], ["O", 0.8043, 0.7455, 0.7069], ["O", 0.8753, 0.0251, 0.5727], ["O", 0.6289, 0.1265, 0.4778], ["O", 0.9771, 0.4138, 0.4952], ["O", 0.0645, 0.0739, 0.4997], ["Ti", 0.8157, 0.7027, 0.854], ["O", 0.7522, 0.2475, 0.5816], ["O", 0.9536, 0.778, 0.8578], ["O", 0.859, 0.3278, 0.7714], ["O", 0.0438, 0.9682, 0.8861], ["O", 0.0042, 0.8535, 0.7642], ["Ti", 0.3473, 0.8604, 0.8113], ["Ti", 0.1107, 0.5077, 0.6968], ["Ti", 0.3302, 0.3387, 0.5486], ["O", 0.3337, 0.5019, 0.559], ["Ti", 0.4704, 0.4103, 0.8244], ["Ti", 0.9102, 0.4908, 0.6262], ["O", 0.7599, 0.6896, 0.5101]]}, "definitions": "The barrier for holes is the channel's valence edge less the insulator's, and that for electrons is the insulator's conduction edge less the channel's. By our own rule, the glass's valence edge passes over one filled level for every 20 anions, which in oxides usually puts it 0.2 to 0.7 eV under the highest, and with nitrogen can put it further. Its conduction edge passes over up to as many empty levels that are spread over fewer than ten atoms.", "run_times": ["r²SCAN and HSE06 on the channel's crystal in our DFT code (8 atoms): 44 s on 16 vCPUs (Intel Xeon).", "melt, quench and vibrations of the glass with PET-MAD, 6 runs (105 atoms): 916 to 2,461 s each on 4 vCPUs (AMD EPYC, Intel Xeon).", "r²SCAN relaxation of the glass in our DFT code, 6 runs (105 atoms): 199 to 940 s each on 16 vCPUs (AMD EPYC, Intel Xeon).", "levels of the glass in our DFT code, once with HSE06 and twice with dielectric-dependent PBE0, 6 runs (105 atoms): 274 to 733 s each on 16 vCPUs (AMD EPYC, Intel Xeon).", "melt and quench of the insulator on the channel with PET-MAD, 10 runs (224 atoms): 957 to 1,257 s each on 16 vCPUs (AMD EPYC).", "r²SCAN relaxation of the stack in our DFT code, 10 runs (224 atoms): 175 to 385 s each on 16 vCPUs (AMD EPYC, Intel Xeon)."]}